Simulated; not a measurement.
{"formula": "PbSc2S4", "space_group": "Pnma", "property": "effective masses", "method": {"name": "r²SCAN without spin–orbit coupling or phonons, as the bare bands' conductivity masses, averaged over each edge's carriers at 300 K", "program": "The DFT code and BoltzTraP2 26.3.1", "known_error": "Without spin–orbit coupling, masses in compounds of Tl, Pb, Bi, Po or At can be far off, and in our tests on two lead chalcogenides were about four times the measured ones or more."}, "notes": ["A carrier's mass is the harmonic mean over directions.", "The distance to the next band is the least at one k-point, among the states within 0.1 eV of the edge.", "Spin–orbit coupling on its heavy atoms can change the masses markedly.", "Coordinates of k are in the reciprocal axes of the conventional cell.", "The remaining notes are on the crystal's structure and ground state.", "Without spin–orbit coupling, the gap in r²SCAN of a compound of Pb, Bi or Po can be far wider than the real one, as it is in PbTe and Bi₂Te₃.", "With spin–orbit coupling a gap in r²SCAN is usually too narrow, so it needn't be nearer the real one than the gap without."], "structure": {"cell": {"a": 11.753, "b": 3.768, "c": 13.714}, "sites": [["Pb", "4c", 0.2431, 0.25, 0.1705], ["Sc", "4c", 0.0572, 0.25, 0.3885], ["Sc", "4c", 0.083, 0.25, 0.9038], ["S", "4c", 0.0874, 0.25, 0.5725], ["S", "4c", 0.2975, 0.25, 0.8422], ["S", "4c", 0.3789, 0.25, 0.5294], ["S", "4c", 0.4664, 0.25, 0.2841]], "relaxed_in": "r²SCAN", "starting_structure": "a measured one from the Crystallography Open Database"}, "values": {"electron_mass_mₑ": 1.0, "electron_masses_by_direction_mₑ": {"along b": 0.81, "along a": 0.86, "along c": 1.7}, "electron_density_of_states_mass_mₑ": 1.4, "effective_density_of_conduction_states_at_300_K_per_cm3": 4.2e+19, "conduction_bottom_at": "zone-boundary point k = (0, 0.5, 0)", "distance_to_the_next_conduction_band_eV": 0.0, "hole_mass_mₑ": 0.96, "hole_masses_by_direction_mₑ": {"along c": 0.72, "along b": 0.76, "along a": 2.3}, "hole_density_of_states_mass_mₑ": 2.0, "effective_density_of_valence_states_at_300_K_per_cm3": 7.1e+19, "valence_top_at": "Γ", "distance_to_the_next_valence_band_eV": 0.0}, "ground_state": {"method": "r²SCAN", "program": "dft", "energy_above_hull_meV_per_atom": 0, "magnetic_order": "none"}, "notes_on_the_results": {"notes": ["Two bands meet at the conduction bottom, to within 5 meV."]}, "run_times": {"this_property": ["r²SCAN single point with band energies, 6 runs (28 atoms, 20 k-points): from 20 s (bands at 28 k-points) to 64 s (bands at 320 k-points) on 16 vCPUs (AMD EPYC), summing to 4.8 min.", "r²SCAN single point with band energies (28 atoms, 20 k-points, bands at 1 k-point): 17 s on 4 vCPUs (AMD EPYC).", "BoltzTraP2, band interpolation and Boltzmann transport (28 atoms, 14 bands, 656 irreducible k-points): 18 s on 4 vCPUs (AMD EPYC).", "Together these used 79 vCPU-minutes."]}}